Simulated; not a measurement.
{"material": "amorphous SiO₂/largely crystalline HfO₂ with an oxide layer of 75% V and 25% Sr", "family": "dipole layers between amorphous silica and largely crystalline hafnia", "design": {"dopant": "V", "codopant": "Sr", "share": 25}, "added_cations_1e14_per_cm2": {"Sr": 1.81, "V": 5.44}, "method": "Learned potentials made this structure. NEP89 quenched the two films, and PET-MAD relaxed them, and then, with every mass set to 25 u, melted the middle of the stack at 5000 K, held it at 3200 K for 4.5 ps, cooled it to 1400 K in 9 ps and then to 100 K, and relaxed it. r²SCAN at 500 eV (PAW, Γ point, dipole correction) then relaxed it for up to 12 steps, towards 0.12 eV/Å. Atoms tagged 0 stayed where the potentials put them, and those tagged 2 moved as one body. The undoped stacks' and crystalline oxides' values were calculated beforehand in the DFT code, with the same PAW files. A threshold shift is the vacuum step of a blank, which is the same stack with a layer of HfO₂, less this stack's.", "check_against_measurements": "This method missed its check: for six elements, differences between mean shifts were 0.32 V off, where 0.25 was allowed and predicting no change gives 0.44. That supports a large change's direction, and not its size. The other quantities are unchecked. Measured with Sr alone, in other stacks: the most negative of five caps of unknown dose (Kirsch et al., Applied Physics Letters, 2008), whose shifts were 0.25 to 0.6 V in size (Sivasubramani et al., VLSI Symposium 2007). No measured shift was compared for V.", "limits": "There is no silicon channel, gate metal or fixed charge, and the layer was put at the interface by hand. The potentials have no explicit long-range electrostatics. PET-MAD's energies favour large dipoles more than r²SCAN's do, so it probably exaggerates differences between layers. The slab's free faces can set its gap. The melt's height is fixed by an assumed volume for each oxide, which the added thickness mostly repeats.", "note": "This is one small glass. Its step scatters from glass to glass by 0.6 to 1.2 V, depending on the layer, so only the mean of many is a prediction. A state's shares are as the DFT code divides it among the atoms, and another division would give other shares.", "zero_of_the_shifts": "The blank only adds HfO₂ to HfO₂, which should shift nothing, yet its vacuum step lies 0.26 ± 0.05 V from that of the stack with no layer, for an unknown cause. So the zero of these shifts is unsure by about that much, and those from the blank were mostly more negative than the measured ones.", "threshold_shift_of_all_cells_V": {"mean": -0.378, "standard_error": 0.071, "cells": 126, "mean_from_the_stack_with_no_layer": -0.111}, "r2SCAN": {"vacuum_step_hafnia_less_silica_eV": -2.044, "slab_gap_eV": 1.008, "highest_filled_state_shares": {"O": 0.94, "Si": 0.05, "Hf": 0.0, "V": 0.01, "Sr": 0.01}, "lowest_empty_state_shares": {"O": 0.21, "Si": 0.0, "Hf": 0.03, "V": 0.76, "Sr": 0.0}, "threshold_shift_V": 0.421, "largest_force_left_eV_per_angstrom": 0.05, "dopants": {"Sr": {"effective_coordination_number": 4.79, "oxygen_bond_angstrom": 2.574, "share_of_its_oxygens_on_Si": 0.3, "share_of_its_oxygens_on_Hf": 0.3}, "V": {"effective_coordination_number": 3.73, "oxygen_bond_angstrom": 1.721, "share_of_its_oxygens_on_Si": 0.26, "share_of_its_oxygens_on_Hf": 0.43}}, "Si_O_Si_bridges": 42, "oxygens_on_one_Si": 12, "O_O_bonds": 0}, "structure_from_the_learned_potentials": {"cell_angstrom": [10.5, 10.5, 30.0], "elements": "O Si O Si O O O Si Si Si Si O O O O O O O Si O O O O O O O O Si Si O O O Si Si Si Si O O O O O Si O Si Si O O Si O O O Si Si Si O O Si O O O O O O O O O O Si Si O O Si O O O O Hf O Hf O Hf O O O O O O O Hf O O O O Hf O Hf Hf Hf Hf Hf O O O O O O O O Hf Hf O O O O O O O O Hf Hf O O Hf O Hf O O Hf O Hf O Hf O O Hf O Hf O Hf Hf O Hf O O V O O O V V O O O O O Sr O O O V O O O V Sr O O O V", "tags": "1110001101110111100011001101110100101100111100011110000000010000010000011221121111111212211212212211222212111121112221121222222221121121221211221111111111111111111111111", "positions_angstrom": [[8.29, 5.317, 12.16], [6.066, 3.086, 13.322], [7.998, 3.514, 10.243], [8.991, 2.382, 6.511], [5.299, 9.043, 7.41], [9.316, 6.219, 5.425], [5.821, 8.072, 19.09], [1.428, 2.334, 9.791], [4.609, 7.704, 7.993], [4.215, 8.809, 12.804], [6.681, 0.557, 10.215], [8.479, 10.081, 13.311], [9.418, 9.768, 7.772], [2.468, 1.503, 10.803], [6.956, 5.681, 9.925], [2.066, 7.347, 10.598], [3.852, 5.462, 9.931], [3.86, 3.095, 8.298], [1.38, 1.75, 6.87], [6.755, 5.609, 5.417], [6.036, 3.98, 11.965], [4.524, 7.871, 9.578], [10.026, 8.776, 5.424], [5.055, 3.831, 6.158], [6.579, 1.563, 12.987], [10.302, 2.349, 9.856], [8.08, 2.36, 7.865], [3.629, 6.964, 10.586], [9.802, 5.613, 11.596], [1.08, 9.399, 12.14], [10.437, 7.407, 7.622], [4.365, 5.146, 15.828], [5.292, 5.45, 6.091], [2.692, 6.386, 6.442], [3.831, 0.611, 10.485], [8.342, 5.941, 9.051], [4.246, 7.341, 12.052], [9.662, 5.578, 9.949], [0.071, 2.704, 6.783], [8.96, 0.892, 5.806], [1.908, 3.867, 9.743], [7.106, 9.094, 19.094], [0.203, 4.434, 12.291], [0.774, 8.179, 11.23], [9.948, 10.167, 6.274], [8.339, 5.241, 7.61], [8.464, 3.611, 5.592], [8.722, 2.334, 9.459], [7.844, 9.709, 20.416], [10.382, 7.037, 12.014], [4.604, 2.964, 14.027], [4.161, 2.634, 6.776], [5.199, 0.071, 7.925], [8.218, 5.172, 5.991], [0.951, 0.298, 6.272], [2.693, 2.35, 6.104], [10.4, 7.28, 5.992], [2.547, 5.174, 7.535], [3.906, 0.121, 8.903], [10.408, 8.687, 9.945], [8.208, 7.57, 8.891], [5.4, 6.366, 7.458], [3.919, 6.022, 5.408], [6.625, 0.3, 8.632], [1.715, 1.569, 8.433], [5.295, 1.381, 10.597], [4.995, 1.237, 6.799], [9.597, 8.398, 8.622], [3.162, 4.442, 8.863], [3.12, 7.67, 7.336], [1.366, 6.71, 5.59], [7.241, 4.629, 11.119], [9.68, 4.517, 15.103], [1.793, 9.671, 24.588], [1.794, 6.173, 24.592], [7.191, 5.929, 16.818], [4.102, 4.566, 20.5], [1.791, 2.671, 24.589], [3.18, 1.002, 17.487], [0.158, 6.265, 20.967], [4.11, 1.046, 20.538], [2.262, 8.448, 20.18], [0.094, 2.629, 20.778], [5.405, 6.187, 20.924], [2.064, 9.87, 17.127], [4.198, 4.423, 22.579], [8.182, 7.938, 18.691], [9.447, 4.429, 22.578], [2.943, 7.922, 24.164], [4.981, 9.748, 20.887], [2.645, 0.393, 19.412], [9.451, 7.921, 22.579], [3.413, 7.011, 18.52], [2.94, 0.922, 24.161], [6.718, 0.924, 22.775], [1.702, 6.393, 19.421], [0.357, 9.671, 23.059], [5.608, 6.173, 23.063], [4.153, 7.842, 20.4], [9.416, 7.774, 20.419], [9.444, 0.928, 22.576], [1.473, 4.423, 22.774], [9.484, 9.675, 24.527], [9.482, 2.676, 24.529], [0.272, 4.565, 19.113], [9.486, 6.173, 24.534], [8.714, 2.217, 16.226], [2.662, 4.52, 18.968], [1.123, 9.59, 18.904], [9.188, 4.244, 20.295], [6.722, 4.424, 22.773], [6.897, 3.865, 14.48], [3.439, 2.696, 16.392], [8.172, 6.021, 20.345], [4.194, 0.923, 22.579], [7.045, 6.173, 24.592], [4.235, 9.674, 24.536], [7.184, 0.311, 15.248], [6.422, 2.838, 18.906], [8.189, 0.924, 24.16], [5.393, 2.725, 20.865], [4.235, 6.17, 24.532], [8.194, 7.922, 24.163], [1.478, 7.922, 22.773], [2.94, 4.421, 24.163], [7.041, 2.675, 24.59], [6.725, 7.922, 22.775], [5.604, 2.674, 23.062], [7.044, 9.672, 24.589], [9.247, 0.782, 20.445], [8.047, 4.208, 18.469], [5.606, 9.672, 23.064], [6.153, 3.108, 16.832], [10.478, 9.592, 20.927], [0.355, 2.673, 23.06], [8.022, 2.427, 20.195], [8.192, 4.424, 24.162], [1.469, 0.922, 22.772], [7.93, 4.215, 16.164], [0.357, 6.174, 23.063], [5.506, 4.587, 18.981], [6.886, 6.154, 18.728], [4.2, 7.928, 22.582], [4.231, 2.672, 24.531], [1.498, 3.223, 19.444], [6.894, 10.346, 18.07], [0.235, 7.734, 18.795], [9.367, 2.175, 13.627], [4.725, 3.573, 15.732], [8.898, 1.082, 14.988], [1.31, 2.908, 14.295], [3.861, 9.993, 11.683], [4.827, 1.527, 18.67], [10.091, 0.392, 18.773], [5.717, 9.134, 13.476], [1.71, 0.273, 13.748], [8.184, 1.092, 10.327], [4.564, 0.021, 16.335], [3.25, 8.866, 14.065], [10.418, 3.584, 13.841], [1.514, 2.269, 18.119], [2.882, 6.099, 20.998], [6.732, 9.817, 11.258], [6.205, 10.041, 16.429], [3.751, 7.788, 16.19], [2.776, 2.774, 20.649], [10.204, 0.228, 15.376], [6.156, 8.445, 16.246], [6.92, 10.31, 12.941]]}, "structure_after_r2SCAN": {"cell_angstrom": [10.5, 10.5, 30.0], "elements": "O Si O Si O O O Si Si Si Si O O O O O O O Si O O O O O O O O Si Si O O O Si Si Si Si O O O O O Si O Si Si O O Si O O O Si Si Si O O Si O O O O O O O O O O Si Si O O Si O O O O Hf O Hf O Hf O O O O O O O Hf O O O O Hf O Hf Hf Hf Hf Hf O O O O O O O O Hf Hf O O O O O O O O Hf Hf O O Hf O Hf O O Hf O Hf O Hf O O Hf O Hf O Hf Hf O Hf O O V O O O V V O O O O O Sr O O O V O O O V Sr O O O V", "tags": "1110001101110111100011001101110100101100111100011110000000010000010000011221121111111212211212212211222212111121112221121222222221121121221211221111111111111111111111111", "positions_angstrom": [[8.232, 5.296, 12.152], [6.029, 2.719, 13.085], [8.027, 3.456, 10.267], [8.991, 2.382, 6.511], [5.299, 9.043, 7.41], [9.316, 6.219, 5.425], [5.808, 7.368, 18.847], [1.437, 2.318, 9.796], [4.609, 7.704, 7.993], [4.236, 8.73, 12.78], [6.706, 0.494, 10.216], [8.633, 9.739, 13.116], [9.418, 9.768, 7.772], [2.478, 1.468, 10.81], [6.95, 5.623, 9.902], [2.056, 7.297, 10.585], [3.874, 5.435, 9.93], [3.86, 3.095, 8.298], [1.38, 1.75, 6.87], [6.755, 5.609, 5.417], [6.044, 3.829, 11.909], [4.51, 7.858, 9.578], [10.026, 8.776, 5.424], [5.055, 3.831, 6.158], [6.862, 1.341, 12.794], [10.314, 2.319, 9.864], [8.08, 2.36, 7.865], [3.619, 6.931, 10.567], [9.761, 5.568, 11.609], [1.12, 9.335, 12.152], [10.437, 7.407, 7.622], [4.163, 4.177, 15.74], [5.292, 5.45, 6.091], [2.692, 6.386, 6.442], [3.84, 0.566, 10.49], [8.342, 5.941, 9.051], [4.249, 7.263, 12.034], [9.643, 5.554, 9.962], [0.071, 2.704, 6.783], [8.96, 0.892, 5.806], [1.92, 3.851, 9.755], [7.16, 8.296, 18.852], [0.105, 4.34, 12.298], [0.77, 8.128, 11.239], [9.948, 10.167, 6.274], [8.339, 5.241, 7.61], [8.464, 3.611, 5.592], [8.736, 2.289, 9.454], [7.837, 8.945, 20.188], [10.397, 6.968, 12.031], [4.552, 2.333, 13.645], [4.161, 2.634, 6.776], [5.199, 0.071, 7.925], [8.218, 5.172, 5.991], [0.951, 0.298, 6.272], [2.693, 2.35, 6.104], [10.4, 7.28, 5.992], [2.547, 5.174, 7.535], [3.906, 0.121, 8.903], [10.394, 8.65, 9.964], [8.208, 7.57, 8.891], [5.4, 6.366, 7.458], [3.919, 6.022, 5.408], [6.625, 0.3, 8.632], [1.715, 1.569, 8.433], [5.317, 1.31, 10.642], [4.995, 1.237, 6.799], [9.597, 8.398, 8.622], [3.162, 4.442, 8.863], [3.12, 7.67, 7.336], [1.366, 6.71, 5.59], [7.228, 4.568, 11.092], [9.432, 4.249, 15.046], [1.794, 8.836, 24.377], [1.795, 5.338, 24.381], [6.817, 5.249, 16.809], [4.058, 3.698, 20.295], [1.792, 1.836, 24.377], [3.306, 0.053, 17.251], [0.18, 5.39, 20.734], [4.126, 0.212, 20.328], [2.244, 7.593, 19.983], [0.131, 1.805, 20.552], [5.435, 5.392, 20.639], [2.148, 8.96, 16.951], [4.199, 3.588, 22.368], [8.177, 7.056, 18.573], [9.449, 3.594, 22.366], [2.945, 7.087, 23.953], [4.973, 8.919, 20.713], [2.674, -0.462, 19.21], [9.452, 7.086, 22.368], [3.445, 6.229, 18.283], [2.942, 0.086, 23.95], [6.72, 0.089, 22.564], [1.736, 5.585, 19.172], [0.359, 8.836, 22.848], [5.61, 5.338, 22.852], [4.143, 7.054, 20.175], [9.45, 6.927, 20.22], [9.446, 0.093, 22.365], [1.474, 3.588, 22.563], [9.485, 8.84, 24.316], [9.483, 1.84, 24.317], [0.254, 3.686, 18.823], [9.487, 5.338, 24.323], [8.798, 1.797, 16.135], [2.655, 3.701, 18.753], [1.142, 8.766, 18.683], [9.222, 3.455, 20.082], [6.724, 3.589, 22.562], [6.608, 3.378, 14.462], [3.549, 1.527, 15.908], [8.182, 5.203, 20.276], [4.195, 0.088, 22.367], [7.046, 5.338, 24.38], [4.236, 8.839, 24.325], [7.319, -0.094, 15.06], [6.427, 2.013, 18.704], [8.191, 0.088, 23.949], [5.412, 1.878, 20.676], [4.236, 5.335, 24.321], [8.195, 7.087, 23.952], [1.479, 7.087, 22.561], [2.942, 3.586, 23.951], [7.043, 1.84, 24.378], [6.726, 7.086, 22.563], [5.606, 1.839, 22.851], [7.045, 8.836, 24.378], [9.272, -0.032, 20.222], [7.98, 3.536, 18.322], [5.607, 8.837, 22.852], [6.125, 2.33, 16.665], [10.485, 8.766, 20.714], [0.356, 1.838, 22.848], [8.071, 1.626, 19.935], [8.193, 3.588, 23.951], [1.47, 0.087, 22.561], [7.766, 3.696, 16.11], [0.358, 5.339, 22.852], [5.443, 3.705, 18.819], [6.748, 5.36, 18.777], [4.201, 7.093, 22.37], [4.233, 1.837, 24.32], [1.502, 2.377, 19.184], [7.122, 9.499, 17.757], [0.241, 6.913, 18.584], [9.548, 1.878, 13.557], [4.743, 2.715, 15.455], [9.047, 0.717, 14.865], [1.309, 3.008, 14.356], [3.863, 9.932, 11.678], [4.902, 0.642, 18.478], [10.14, -0.405, 18.56], [5.762, 9.004, 13.402], [1.903, 0.335, 13.608], [8.212, 1.028, 10.308], [4.775, -1.046, 16.358], [3.302, 8.767, 14.057], [10.356, 3.438, 13.823], [1.64, 1.43, 17.866], [2.919, 5.289, 20.762], [6.757, 9.67, 11.15], [6.466, 9.268, 16.096], [3.898, 7.113, 15.958], [2.783, 1.94, 20.418], [10.371, -0.105, 15.248], [6.605, 7.724, 15.721], [7.075, 10.064, 12.841]]}, "run_times": ["melt and quench of 2 cells with the learned potential PET-MAD, 64 runs (169 atoms): 2,301 to 7,429 s each on 4 vCPUs (AMD EPYC, Intel Xeon).", "r²SCAN relaxation, 128 runs (169 atoms): 111 to 795 s each on 16 vCPUs (AMD EPYC, Intel Xeon).", "HSE06 single point, 4 runs (169 atoms): 723 to 1,147 s each on 16 vCPUs (AMD EPYC, Intel Xeon)."]}